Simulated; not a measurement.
{"fragment": "chd", "formula": "C6H8", "abbreviations": {"chd": "1,3-cyclohexadiene, C6H8"}, "face": "Cu(111)", "about": "Part of a network of reactions for the thermal atomic layer deposition of Cu on itself. The slab was cut from the crystal at rev-vdW-DF2's lattice (a = 3.608 Å), and is 6.2 Å thick, with its lowest 50% of atoms held. In rev-vdW-DF2's tests of this slab with Cl, CO and an adatom, a finer k-mesh than the energies' moved an energy of adsorption by up to 0.02 eV (1.4%), a wider cell (where the site was the same) by 0.03 eV (2.2%), and more held layers by 0.04 eV (3.0%), where the percentages are of those energies' mean size.", "method": "Plane-wave PAW DFT. rev-vdW-DF2 made the structures and vibrations, from starts that learned potentials proposed, and r²SCAN+rVV10, optB88-vdW and RPBE are single points on those structures. optB88-vdW is close kin to rev-vdW-DF2, so their agreement shows little, and RPBE has no dispersion, so it binds large fragments too weakly. A star marks what is adsorbed. Each fragment is alone in its cell on a clean face, where a film that grows is crowded and rough. Energies are electronic, with no zero-point energy unless they say so. The slab is Cu64, with its lowest 32 atoms held, in a cell of 0.90 nm² by 22.5 Å, with a dipole correction. Its k-mesh is 2×2 shifted for structures and 4×4 shifted for energies, which are extrapolated from a Gaussian smearing of 0.2 eV. Each energy had a search for lower electronic states. rev-vdW-DF2's also tested for a magnet, and the other methods have spin only where it found one. Free molecules and solids were relaxed in rev-vdW-DF2 too, in cells and meshes of their own, and each method has one cutoff for them and the slab. Atoms count as bonded within 1.22 times the sum of their covalent radii plus 0.1 Å, and hollows of different stacking aren't told apart. Wavenumbers are with the slab held still, so by the reduced mass the stretch of a bond to one of its atoms is too low, by up to about half where that atom is much the lighter.", "search": "The learned potential PET-MAD relaxed 112 starts, which were made by docking it at random sites. It then tried 96 changes to the lowest. Another learned potential relaxed 144 more starts. DFT relaxed 4 of the proposed structures.", "known_errors": ["Against 9 binding energies of H, O and small molecules on Ru, Rh and Ir, derived from measurements, the mean absolute error was 0.33 eV (29% of the mean size) in rev-vdW-DF2, 0.49 (43%) in r²SCAN+rVV10, 0.33 (29%) in optB88-vdW and 0.29 (25%) in RPBE. In rev-vdW-DF2, all of them were too strong. RPBE's error is mostly that of NH₃ and two alkanes, which it binds too weakly or not at all. In rev-vdW-DF2, 7 differences between them of over 0.2 eV (0.61 on average) were 25% off, and 100% had the right sign. So rev-vdW-DF2 missed our pass mark (0.2 eV and 25%, with differences under 50% off and 85% right in sign). Trends between faces are barely tested. No measured case had a halogen, a precursor or a large ligand, or was on Mo or a compound.", "A random 75 early fragments were searched again, about three times as hard and from another seed. In rev-vdW-DF2 that found a state over 0.1 eV lower (3% of a mean formation energy) in 6 of them, by at most 0.8 eV. The larger ones among them had had about 50 to 65 starts on PET-MAD, where later ones have 112."], "first_starts_that_became_something_else_on_PET-MAD": {"[CH]1[CH2][CH2][CH]2[CH][CH]12*": 8}, "adsorption_energy_eV": {"reaction": "chd(g) → chd*", "rev-vdW-DF2": -0.69, "r²SCAN+rVV10": -1.0, "optB88-vdW": -0.75, "RPBE": 0.54, "range": "1.54 eV, 207% of their mean size (0.31 eV without RPBE)", "signs": "differ, but only by RPBE's"}, "formation_energy_eV": {"reaction": "6 CH4(g) → chd* + 8 H2(g)", "rev-vdW-DF2": 5.86, "r²SCAN+rVV10": 6.4, "optB88-vdW": 5.75, "RPBE": 7.8, "range": "2.05 eV, 32% of their mean size (0.65 eV without RPBE)", "signs": "agree"}, "desorption": {"about": "Whole, by detailed balance with an ideal gas, assuming that every collision sticks with no barrier, on 15 sites a nm². It may react sooner. The adsorbate's atoms vibrate harmonically on a rigid slab, with imaginary modes and those under 50 cm⁻¹ raised to that, which understates the entropy of what is loosely bound.", "°C": [200, 300, 400], "rev-vdW-DF2_zero_point_change_on_adsorbing_eV": -0.01, "free_energy_of_adsorption_at_10_Pa_eV": {"rev-vdW-DF2": [0.52, 0.76, 1.0], "r²SCAN+rVV10": [0.21, 0.45, 0.69], "optB88-vdW": [0.46, 0.7, 0.94]}, "log10_rate_constant_per_s": {"rev-vdW-DF2": [9.4, 10.6, 11.4], "r²SCAN+rVV10": [6.2, 7.9, 9.1], "optB88-vdW": [8.8, 10.1, 10.9], "range": [3.2, 2.7, 2.3]}, "unbound_at_this_structure_or_too_weakly_bound_for_a_rate_in": ["RPBE"]}, "in_rev-vdW-DF2": {"bonded": "C to 1 Cu", "bonds_to_the_slab_Å": {"C5–Cu(s)": [2.31]}, "own_bonds_Å": {"C1–C3": 1.46, "C3–C5": 1.38, "C5–C7": 1.51, "C7–C10": 1.53, "C1–C13": 1.35, "C10–C13": 1.49}, "bader_charge_e": -0.01, "bader_charges_e": {"C1": -0.05, "C3": -0.09, "C5": -0.09, "C7": 0.05, "C10": 0.03, "C13": -0.03}, "work_function_eV": {"clean": 5.02, "with_it": 4.01}, "d_band_centre_of_the_bonded_atoms_when_clean_eV": -2.44, "largest_move_of_a_slab_atom_Å": 0.21, "wavenumbers_cm-1": "45 53 62 77 126 154 229 292 482 506 552 658 736 757 830 880 909 930 947 977 982 1056 1121 1133 1156 1218 1296 1312 1350 1382 1391 1409 1488 1585 2622 2870 2948 2966 3012 3044 3068 3083", "poses_and_their_eV_above_it_on_the_structures_mesh": [["C to 1 Cu", 0.0], ["C to 1 Cu (×2)", 0.0]], "structure_Å": "C1 0.00 0.00 2.75; H2 1.06 -0.27 2.78; C3 -0.35 1.37 2.38; H4 0.47 2.09 2.23; C5 -1.65 1.82 2.48; H6 -1.83 2.90 2.46; C7 -2.69 0.96 3.15; H8 -2.68 1.26 4.22; H9 -3.70 1.19 2.78; C10 -2.41 -0.54 3.04; H11 -2.99 -1.10 3.79; H12 -2.81 -0.92 2.05; C13 -0.96 -0.89 3.10; H14 -0.68 -1.91 3.37; Cu(s) -1.34 1.56 0.21"}, "run_times": ["a search for a fragment's poses with the learned potential PET-MAD (78 atoms): 699 s on 16 vCPUs (Intel Xeon).", "relaxations with a learned potential, and not DFT (78 atoms): 29 s on one shared H100.", "rev-vdW-DF2 relaxation of a slab, 5 runs (64 to 78 atoms): 33 to 396 s each on 16 vCPUs (AMD EPYC, Intel Xeon).", "rev-vdW-DF2 single point on a slab, with a search for lower electronic states, 3 runs (64 to 78 atoms): 61 to 344 s each on 16 vCPUs (AMD EPYC, Intel Xeon).", "r²SCAN+rVV10 single point on a slab, with a search for lower electronic states, 2 runs (64 to 78 atoms): 156 to 346 s each on 16 vCPUs (AMD EPYC, Intel Xeon).", "optB88-vdW single point on a slab, with a search for lower electronic states, 2 runs (64 to 78 atoms): 51 to 173 s each on 16 vCPUs (AMD EPYC, Intel Xeon).", "RPBE single point on a slab, with a search for lower electronic states, 2 runs (64 to 78 atoms): 42 to 81 s each on 16 vCPUs (AMD EPYC, Intel Xeon).", "rev-vdW-DF2 force constants of an adsorbate by finite differences in the DFT code, 3 runs (78 atoms): 350 to 629 s each on 16 vCPUs (AMD EPYC)."]}